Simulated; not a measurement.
{"formula": "C8H12MnN10O2", "space_group": "Cc", "property": "magnetocrystalline anisotropy and orbital moments", "method": {"name": "r²SCAN with spin–orbit coupling, in the projected form, by second variation, without the spins' canting", "program": "dft", "known_error": "On insulators with first-row d³ or high-spin d⁵ ions in our tests, it missed the measured anisotropy by up to 0.35 meV per magnetic atom. On eight of those in the DFT code, second variation missed by up to 0.13 meV, which was half of that crystal's measured value, and gave the wrong sign for one with a tiny anisotropy. r²SCAN has no unique form for spins that can tilt. On 60 random magnets with small cells, in the DFT code but with older PAW data and coarser k-meshes, the spin–orbit part in its multicollinear form, which we trust less, differed from the projected form's by a median of 21%, and had the other sign for 6."}, "notes": ["These values belong to the calculated collinear order, which may well not be the real one, and another order would have others.", "The anisotropy is for 0 K, and includes the dipolar energy.", "The remaining notes are on the crystal's structure and ground state.", "Without a U, the gap in r²SCAN+rVV10 of a compound with moments on an open d shell can be several times too narrow.", "r²SCAN+rVV10 can choose the wrong magnetic order, or give one to a crystal that really has none."], "caution": "The crystal's structure or ground state is in some doubt; see the notes after the results.", "values": {"anisotropy_constant_MJ_per_m3": 0.0028, "anisotropy_energy_meV_per_magnetic_atom": 0.0056, "easy_axis": "[−0.05 0 1]", "hard_axis": "b", "direction_is_clear_of_the_known_error": false}, "structure": {"cell": {"a": 9.279, "b": 18.164, "c": 8.326, "beta": 114.25}, "sites": [["Mn", "4a", 0.0005, 0.1328, -0.0015], ["C", "4a", 0.0081, 0.0165, 0.6979], ["C", "4a", 0.0159, 0.442, 0.8331], ["C", "4a", 0.1566, 0.445, 0.7819], ["C", "4a", 0.2856, 0.4909, 0.913], ["C", "4a", 0.2929, 0.2326, 0.2844], ["C", "4a", 0.3386, 0.1778, 0.7339], ["C", "4a", 0.3508, 0.2274, 0.5959], ["C", "4a", 0.4854, 0.1809, 0.907], ["O", "4a", 0.2927, 0.4416, 0.3954], ["O", "4a", 0.3971, 0.2919, 0.6287], ["N", "4a", 0.0619, 0.0521, 0.2105], ["N", "4a", 0.0894, 0.0549, 0.8453], ["N", "4a", 0.1823, 0.0551, 0.3712], ["N", "4a", 0.1993, 0.0074, 0.951], ["N", "4a", 0.2079, 0.2069, 0.1216], ["N", "4a", 0.2255, 0.2573, 0.0126], ["N", "4a", 0.304, 0.1967, 0.4339], ["N", "4a", 0.3169, 0.3093, 0.1052], ["N", "4a", 0.3625, 0.2959, 0.2783], ["N", "4a", 0.3881, 0.4532, 0.0541], ["H", "4a", 0.0112, 0.2624, 0.4527], ["H", "4a", 0.0882, 0.3426, 0.3934], ["H", "4a", 0.0489, 0.4152, 0.9609], ["H", "4a", 0.1212, 0.4707, 0.6529], ["H", "4a", 0.2001, 0.3895, 0.7762], ["H", "4a", 0.2368, 0.1974, 0.7566], ["H", "4a", 0.2639, 0.1424, 0.4184], ["H", "4a", 0.3127, 0.1215, 0.6842], ["H", "4a", 0.3659, 0.3974, 0.0622], ["H", "4a", 0.4186, 0.0884, 0.2344], ["H", "4a", 0.4644, 0.1495, 1.0069], ["H", "4a", 0.4721, 0.0028, 0.3394]], "relaxed_in": "r²SCAN+rVV10", "starting_structure": "a measured one from the Crystallography Open Database"}, "ground_state": {"method": "r²SCAN+rVV10", "program": "dft", "energy_above_hull_meV_per_atom": 203, "magnetic_order": "antiferromagnetic"}, "notes_on_the_results": {"notes": ["In the calculated order, spins are opposed in all of the Mn–Mn pairs at 6.37 Å and in all at 6.41 Å. The real crystal's pattern can be another.", "Spin–orbit coupling is added to the collinear state by second variation. In r²SCAN the spin moments within atomic spheres are Mn ±4.21 μB. Without spin–orbit coupling, and on a rough k-mesh, the gap is about 2.7 eV.", "The easiest direction comes out as [−0.05 0 1]. Spins along [201] cost 0.0056 meV per magnetic atom more, and along b, the hardest, 0.0129. The barrier between the first two is K = 0.0028 MJ/m³. K is less than semilocal functionals usually miss by in an insulator, so which direction is easier isn't settled.", "In meV per magnetic atom, the energy along [201] less that along [−0.05 0 1] is made of +0.0056 from spin–orbit coupling in second variation and −0.0001 from the dipolar fields between the atoms (without a sample's shape). Half the change in each element's spin–orbit energy is Mn +0.0069, C −0.0004, O −0.0005, N −0.0004, H +0.0000. That splits what two elements cause together equally between them, and would add up to the first part if second order were exact.", "Orbital moments projected on orthogonalised (Löwdin) atomic orbitals are all under 0.002 μB.", "The dipolar part is summed over the spin density of the run without spin–orbit coupling. It leaves out each atom's field on itself, taking an atom to be all the points that lie nearest to it. With touching spheres as the atoms, it would be +0.0004 meV per magnetic atom, in place of −0.0001.", "In its projected form, r²SCAN sees the spin density only along the direction that is being tested, so a tilt of the spins away from that direction has no exchange field. Symmetry lets the spins cant when they lie along some of these directions. The projected form leaves out the energy of that canting, which can exceed the whole anisotropy, and reverse its sign. Second variation in the multicollinear form, which includes canting but can also give an ion a false anisotropy, above all one of spin ½, would make the whole energy along [201] less that along [−0.05 0 1] +0.0168 meV per magnetic atom, in place of +0.0056, and [0.41 0 1] the easiest direction.", "The finest k-mesh has 160 points, with a smearing of 0.05 eV. The directions are compared by their free energies at that smearing. The PAW data and the cutoff, of 594 eV, are the defaults of the DFT code.", "The remaining notes are on the crystal's structure and ground state.", "Its volume ends 7% smaller than in the measured structure from which it began."]}, "run_times": {"this_property": ["r²SCAN single point (66 atoms, 20 k-points, spin-polarised): 3.4 min on 8 vCPUs (Intel Xeon).", "NumPy and SciPy, dipolar sum over the spin density: 2.3 min on 8 vCPUs (Intel Xeon).", "r²SCAN single point with force-theorem magnetic anisotropy, continued from the converged state, 3 runs (66 atoms, 20 k-points, spin-polarised): from 3.3 min to 20 min (160-point k-mesh for the non-self-consistent bands) on 8 vCPUs (Intel Xeon), summing to 42 min.", "Together these used 6.3 vCPU-hours."]}}